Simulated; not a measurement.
{"formula": "CsK3ZnSb2", "space_group": "P6_3/mmc", "property": "Mössbauer parameters", "of": {"nucleus": "121Sb"}, "method": {"name": "r²SCAN+rVV10", "program": "dft", "known_error": "In our tests its isomer shifts missed 16 measured ones by 0.5 mm/s on average, and its quadrupole couplings missed 83 measured ones of various elements, three of them Sb's, by 10% in the median."}, "notes": ["The parameters are for atoms at rest. Velocities are for the γ ray of 37.13 keV. The coupling is eQVzz, for the ground level's tabulated quadrupole moment Q of −543 mb (Stone, IAEA, INDC(NDS)-0833, 2021).", "The isomer shift is against InSb, from the density at the nucleus by a straight line that is fitted to the measured shifts of 16 sites. In our tests that line put InSb itself at +0.47 mm/s, and not at zero. How well it ranks similar crystals hasn't been tested.", "Spin–orbit coupling is left out, which can move the gradients at and beside Sb. In our tests it moved some heavy elements' by next to nothing, and Bi's in Bi₂Se₃ by over half.", "The remaining notes are on the crystal's structure and ground state.", "The gap in r²SCAN+rVV10 is typically 20 to 30% too narrow, by our tests."], "values": {"sites": {"Sb": {"isomer_shift_mm_per_s": 0.82, "quadrupole_coupling_mm_per_s": -4.69, "Vzz_1e21_V_per_m2": 10.7, "asymmetry": 0, "Vzz_axis": "along c (towards a neighbouring Zn)"}}}, "structure": {"cell": {"a": 6.124, "c": 17.377}, "sites": [["Cs", "2b", 0, 0, 0.25], ["K", "2a", 0, 0, 0], ["K", "4f", "1/3", "2/3", 0.5953], ["Zn", "2c", "1/3", "2/3", 0.25], ["Sb", "4f", "1/3", "2/3", 0.1076]], "relaxed_in": "r²SCAN+rVV10", "starting_structure": "a calculated one, made by putting other elements into a structure from the Materials Project or the Crystallography Open Database and relaxing it with the learned potential PET-OMat"}, "ground_state": {"method": "r²SCAN+rVV10", "program": "dft", "energy_above_hull_meV_per_atom": 3, "magnetic_order": "none"}, "notes_on_the_results": {"notes": ["By Löwdin's projections, Sb's valence shell holds 1.75 s and 4.55 p electrons, of which the p orbital along the axis of Vzz holds 1.39 electrons, and the two across it 1.58 each on average. These counts move charge from anions to cations, so they compare only between sites with like neighbours, and to about 0.03 electron. In our tests an imbalance of under 0.2 electron followed the gradient poorly. In a few test crystals an s electron was worth about −19 mm/s of shift, and a p electron +1."]}, "run_times": {"this_property": ["r²SCAN+rVV10 single point with electric field gradients (14 atoms, 108 k-points): 20 s on 4 vCPUs (AMD EPYC).", "r²SCAN+rVV10 single point (14 atoms, 108 k-points): 28 s on 4 vCPUs (AMD EPYC).", "Together these used 3.2 vCPU-minutes."]}}